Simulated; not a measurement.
{"formula": "Ca2Rh3Si", "space_group": "P6_3/mmc", "property": "orbital make-up of the electronic states", "method": {"name": "r²SCAN, with Löwdin's projections of the states", "program": "our DFT code", "known_error": "In our tests on 61 crystals, our DFT code and VASP agreed within 0.05 eV on a centre and 1 point on a share nine times in ten, but another choice of orbitals often changes a share by 10 to 60% of itself, and typically moves a centre by 0.1 eV, or by 0.3 for an early metal's d and 0.7 for a metal's p."}, "notes": ["Our DFT code projects the states on free atoms' orbitals, made orthogonal by Löwdin's method, and our own script averages over energy, so counts and shares are approximate.", "A shell's centre is the mean energy of the middle 80% of its filled states, over all its element's atoms, and its marks are the means around their 10% and 90% points. Its count includes its share of the bonds, so a formally empty shell has one too.", "Energies are from the Fermi level, and states are counted down to −12 eV, or −17 for Si 3p. A shell may have gaps between its marks, so its centre is a mean and needn't be a level. Weight in a distant band can pull a mark far out, and the centre too.", "Densities of states are of both spins, and are converged to about 5%, except beside narrow peaks and in dips. Those at the Fermi level are averaged over about 0.1 eV, so beside a steep edge they take in its tail.", "The rest of the states lies in shells that aren't named, such as most elements' outer s, or in no orbital, as between the atoms. Most metals' empty p shells aren't projected on, so their neighbours' counts and shares take in part of that weight.", "The empty d shell of Ca is projected on for the shares, and not for the counts.", "The d shell of Ca is wide enough to take in part of the neighbours' states, so its weight at the Fermi level can be too high."], "values": {"filled_shells": {"Rh 4d": {"electrons_per_atom": 8.6, "centre_eV": -2.22, "lower_mark_eV": -4.0, "upper_mark_eV": -0.7}, "Si 3p": {"electrons_per_atom": 2.8, "centre_eV": -3.83, "lower_mark_eV": -5.1, "upper_mark_eV": -1.0}}, "states_at_the_fermi_level_per_eV_per_atom": 0.66, "mean_states_per_eV_per_atom_in_ranges_from_the_fermi_level": {"−1.5 to 0 eV": 1.06, "−0.3 to 0 eV": 0.67, "0 to 0.3 eV": 0.5, "0 to 1.5 eV": 0.46}, "shares_at_the_fermi_level_percent": {"Rh 4d": 52, "Ca 3d": 17, "Si 3p": 15, "the rest": 16}, "states_at_the_fermi_level_per_eV_per_atom_of_its_element": {"Ca 3d": 0.34, "Rh 4d": 0.69, "Si 3p": 0.59}}, "structure": {"cell": {"a": 5.533, "c": 7.737}, "sites": [["Ca", "4f", "1/3", "2/3", 0.0654], ["Rh", "6h", 0.8336, 0.6672, 0.25], ["Si", "2a", 0, 0, 0]], "relaxed_in": "r²SCAN", "starting_structure": "a calculated one from the Alexandria database"}, "ground_state": {"method": "r²SCAN", "program": "our DFT code", "energy_above_hull_meV_per_atom": 68, "magnetic_order": "none"}, "notes_on_the_results": {"notes": ["Within 1.5 eV of the Fermi level the density of states, per eV and atom and averaged over about 0.1 eV, is highest (1.64) at −0.85 eV. Within 1.5 eV of the Fermi level it is lowest (0.24) at +0.35 eV.", "The remaining notes are on the crystal's structure and ground state.", "The crystal lies 68 meV per atom above another structure of this formula, one from OQMD in space group R-3m."]}, "run_times": {"this_property": ["Our DFT code, r²SCAN single point with density of states, 2 runs (12 atoms, 320 k-points, 1,764-point k-mesh for the density of states): 15 to 21 s each on 16 vCPUs (Intel Xeon).", "Of these, the runs added for the analysis of the shells (methods run: r²SCAN) used 5.6 vCPU-minutes.", "Of these, the runs added for the analysis of the Fermi level (methods run: r²SCAN) used 4.0 vCPU-minutes.", "A calculation may also rest on runs that weren't added for it."]}}